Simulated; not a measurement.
{"formula": "Nb2IrAu", "space_group": "P4/mmm", "property": "orbital make-up of the electronic states", "method": {"name": "r²SCAN, with Löwdin's projections of the states", "program": "our DFT code", "known_error": "In our tests on 61 crystals, our DFT code and VASP agreed within 0.05 eV on a centre and 1 point on a share nine times in ten, but another choice of orbitals often changes a share by 10 to 60% of itself, and typically moves a centre by 0.1 eV, or by 0.3 for an early metal's d and 0.7 for a metal's p."}, "notes": ["Our DFT code projects the states on free atoms' orbitals, made orthogonal by Löwdin's method, and our own script averages over energy, so counts and shares are approximate.", "A shell's centre is the mean energy of the middle 80% of its filled states, over all its element's atoms, and its marks are the means around their 10% and 90% points. Its count includes its share of the bonds, so a formally empty shell has one too.", "Energies are from the Fermi level, and states are counted down to −12 eV, or −17 for Nb 4d. A shell may have gaps between its marks, so its centre is a mean and needn't be a level. Weight in a distant band can pull a mark far out, and the centre too.", "Densities of states are of both spins, and are converged to about 5%, except beside narrow peaks and in dips. Those at the Fermi level are averaged over about 0.1 eV, so beside a steep edge they take in its tail.", "The rest of the states lies in shells that aren't named, such as most elements' outer s, or in no orbital, as between the atoms. Most metals' empty p shells aren't projected on, so their neighbours' counts and shares take in part of that weight.", "These states are calculated without spin–orbit coupling, which would split Au 5d and Ir 5d."], "values": {"filled_shells": {"Nb 4d": {"electrons_per_atom": 4.3, "centre_eV": -2.45, "lower_mark_eV": -5.8, "upper_mark_eV": -0.4}, "Ir 5d": {"electrons_per_atom": 7.8, "centre_eV": -3.46, "lower_mark_eV": -5.3, "upper_mark_eV": -1.3}, "Au 5d": {"electrons_per_atom": 9.5, "centre_eV": -5.28, "lower_mark_eV": -6.6, "upper_mark_eV": -3.4}}, "states_at_the_fermi_level_per_eV_per_atom": 0.67, "mean_states_per_eV_per_atom_in_ranges_from_the_fermi_level": {"−1.5 to 0 eV": 0.88, "−0.3 to 0 eV": 0.81, "0 to 0.3 eV": 0.57, "0 to 1.5 eV": 0.62}, "shares_at_the_fermi_level_percent": {"Nb 4d": 67, "Ir 5d": 12, "Au 5d": 5, "the rest": 15}, "states_at_the_fermi_level_per_eV_per_atom_of_its_element": {"Nb 4d": 0.9, "Ir 5d": 0.33, "Au 5d": 0.13}}, "structure": {"cell": {"a": 2.838, "c": 8.241}, "sites": [["Nb", "2g", 0, 0, 0.2329], ["Ir", "1c", 0.5, 0.5, 0], ["Au", "1d", 0.5, 0.5, 0.5]], "relaxed_in": "r²SCAN", "starting_structure": "a calculated one from the Alexandria database"}, "ground_state": {"method": "r²SCAN", "program": "our DFT code", "energy_above_hull_meV_per_atom": 8, "magnetic_order": "none"}, "notes_on_the_results": {"notes": ["Within 1.5 eV of the Fermi level the density of states, per eV and atom and averaged over about 0.1 eV, is highest (1.09) at −1.20 eV. Within 1.5 eV of the Fermi level it is lowest (0.47) at +1.10 eV."]}, "run_times": {"this_property": ["Our DFT code, r²SCAN single point with density of states (4 atoms, 720 k-points, 4,232-point k-mesh for the density of states): 24 s on 4 vCPUs (AMD EPYC)."]}}